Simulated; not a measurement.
{"formula": "YOF", "space_group": "R-3m", "property": "a dopant's or impurity's charge states, levels and formation energy", "of": {"defect": "Cu on Y's site"}, "series": ["Guests on Y's site in YOF (R-3m)", "Cu on Y's site in different crystals"], "results": {"r²SCAN": {"method": {"name": "r²SCAN supercell at one k-point, searched from several starting structures in PBEsol, corrected for its size, and set against HSE06's band edges", "program": "VASP 6.6.1 for the supercells and the alignment of the band edges, and our DFT code for the host's permittivities, gap in HSE06 and competing phases, with our own scripts for the search, the relaxations and the size correction", "known_error": "As it's run here, against 45 measured levels of 3d metals on a site (19 in Si or Ge), this method was 0.21 eV off on average, or 17% of the gap (101% at worst), and mostly too high, where guessing mid-gap is 24% off. Any that it didn't find in the gap (8) count as at its edge. That missed our pass mark, since it often mistook the change from one guest to another. As it's run here, 30 levels of 3d metals were 0.19 eV from measured ones on average, or 22% of their mean depth, and mostly too high. Any that it didn't find in the gap (1) count as at its edge. The tests of the method as it's run here weren't blind: the calculation, and our rules for which values count, were refined after results on those cases had been seen, though nothing was fitted to them. With earlier builds and no larger supercell, a blind test passed our mark on 28 levels of Ti to Cu, nearly all in tetrahedral semiconductors, whose depths were 0.18 eV from measured ones on average (21% of the mean depth), though both in gaps of over 3.5 eV were 0.8 eV too high. Formation energies were checked only for 8 interstitial 3d metals in Si, and were 0.43 eV (16%) from measured ones on average, and mostly too low.", "formation_energies": "They are VASP's, and aren't shifted to our DFT code's, since no repeat in that code gave one. Only one of the host's elements is set by our DFT code's formation energy of the host. VASP's PAW files here are lighter, and on 247 binary compounds such files' formation energies differed from our DFT code's by 2% on average, but by up to 0.6 eV an ion in oxides."}, "values": {"stable_charges": null, "transition_levels": null, "formation_energy_with_fermi_level_at_valence_band_top_eV": null, "formation_energy_with_fermi_level_in_mid_gap_eV": null}}, "HSE06": {"method": {"name": "HSE06 supercell at one k-point, with the atoms relaxed from where r²SCAN left them after a search in PBEsol, and also from where the other hybrid did, and corrected for its size", "program": "Our DFT code, after the semilocal runs in VASP 6.6.1, with our own scripts for the search, the relaxations and the size correction", "known_error": "As it's run here, against 45 measured levels of 3d metals on a site (19 in Si or Ge), this method was 0.18 eV off on average, or 16% of the gap (101% at worst), where guessing mid-gap is 24% off. Any that it didn't find in the gap (7) count as at its edge. That missed our pass mark, since it often mistook the change from one guest to another. As it's run here, 30 levels of 3d metals were 0.18 eV from measured ones on average, or 21% of their mean depth. Any that it didn't find in the gap (5) count as at its edge. The tests of the method as it's run here weren't blind: the calculation, and our rules for which values count, were refined after results on those cases had been seen, though nothing was fitted to them."}, "values": {"stable_charges": null, "transition_levels": null}}, "DD-RSH-CAM": {"method": {"name": "DD-RSH-CAM supercell at one k-point, with the atoms relaxed from where r²SCAN left them after a search in PBEsol, and also from where the other hybrid did, and corrected for its size", "program": "Our DFT code, after the semilocal runs in VASP 6.6.1, with our own scripts for the search, the relaxations and the size correction", "known_error": "As it's run here, against 42 measured levels of 3d metals on a site (19 in Si or Ge), this method was 0.23 eV off on average, or 19% of the gap (89% at worst), where guessing mid-gap is 24% off. Any that it didn't find in the gap (7) count as at its edge. That missed our pass mark, since it often mistook the change from one guest to another. It gave no value for 3 more. As it's run here, 27 levels of 3d metals were 0.44 eV from measured ones on average, or 51% of their mean depth. We count that as a miss. Any that it didn't find in the gap (7) count as at its edge. It gave no value for 3 more, which may be the harder ones. The tests of the method as it's run here weren't blind: the calculation, and our rules for which values count, were refined after results on those cases had been seen, though nothing was fitted to them."}, "values": {"stable_charges": null, "transition_levels": null}}}, "agreement": "No functional gave this defect settled charges or levels, so there are none to compare. At a charge of 0 their spins differ, with a net moment of 0 μB in r²SCAN, 0 μB in HSE06 and 2 μB in DD-RSH-CAM.", "explaining_quantities": {"about": "These are for the first supercell, and the charges that came out stable, except those whose energy is only an estimate. Each functional relaxes from the last one's structure, and stops once it's predicted to gain under 8 meV more (16 in r²SCAN, after its first step), so distances may be a few hundredths of an Å off its own minimum, or still the last one's. One k-point can split bonds that should be equal, by as much as 6% for a soft centre in a narrow gap, and so a splitting of that size doesn't show a real distortion. A guest's move off its site may be false too. Orbitals are Kohn–Sham ones at the supercell's one k-point, which misses the band edges, and count from that functional's own valence-band top with no correction for the cell's charge, so they aren't transition levels. The nearest atoms needn't all be bonded.", "host_band_edges_on_r²SCAN's_structure_with_the_mean_potentials_aligned": {"r²SCAN": {"valence_band_top_eV": 0.0, "conduction_band_bottom_eV": 5.5}, "HSE06": {"valence_band_top_eV": -0.74, "conduction_band_bottom_eV": 5.89}}, "r²SCAN": {"moments_and_shares": "within VASP's atomic spheres", "nearest_atoms_of_the_replaced_atom_Å": {"O": [2.26, 2.26, 2.26, 2.27], "F": [2.42, 2.43, 2.43, 2.43]}, "by_charge": {"+2": {"is_settled": false, "nearest_atoms_Å": {"O": [1.79, 1.87, 1.87, 2.5], "F": [1.87, 2.66, 3.05, 3.07]}, "guest_off_its_site_Å": 0.75, "largest_move_of_a_host_atom_Å": 1.62, "the_cell's_moment_μB": 0, "highest_filled_orbital": {"eV": 0.01, "percent_on_the_guest": 11}, "lowest_empty_orbital": {"eV": 0.98, "percent_on_the_guest": 47}}, "0": {"is_settled": false, "nearest_atoms_Å": {"O": [1.81, 1.83, 1.83], "F": [1.9, 3.2], "Y": [3.1, 3.12, 3.22]}, "guest_off_its_site_Å": 0.99, "largest_move_of_a_host_atom_Å": 0.19, "the_cell's_moment_μB": 0, "highest_filled_orbital": {"eV": 0.19, "percent_on_the_guest": 1}, "lowest_empty_orbital": {"eV": 1.22, "percent_on_the_guest": 48}}, "-1": {"is_settled": false, "nearest_atoms_Å": {"O": [1.92, 1.92, 1.94, 3.12], "F": [2.08, 3.14], "Y": [3.08, 3.09]}, "guest_off_its_site_Å": 0.89, "largest_move_of_a_host_atom_Å": 0.2, "the_cell's_moment_μB": 1, "moment_on_the_guest_μB": 0.63, "highest_filled_orbital": {"eV": 0.82, "percent_on_the_guest": 43}, "lowest_empty_orbital": {"eV": 2.67, "percent_on_the_guest": 68}}, "-2": {"is_settled": false, "nearest_atoms_Å": {"O": [1.92, 1.92, 2.21, 3.1], "F": [2.52], "Y": [2.99, 2.99, 3.19]}, "guest_off_its_site_Å": 0.94, "largest_move_of_a_host_atom_Å": 0.39, "the_cell's_moment_μB": 0, "highest_filled_orbital": {"eV": 2.86, "percent_on_the_guest": 81}, "lowest_empty_orbital": {"eV": 5.64, "percent_on_the_guest": 3}}, "-4": {"is_settled": false, "nearest_atoms_Å": {"O": [1.9, 1.9, 2.21, 3.13], "F": [2.56, 3.03], "Y": [3.0, 3.02]}, "guest_off_its_site_Å": 0.96, "largest_move_of_a_host_atom_Å": 0.44, "the_cell's_moment_μB": 0, "highest_filled_orbital": {"eV": 4.47, "percent_on_the_guest": 0}, "lowest_empty_orbital": {"eV": 5.69, "percent_on_the_guest": 7}}}}, "HSE06": {"moments_and_shares": "Hirshfeld's and Voronoi's, in our DFT code", "nearest_atoms_of_the_replaced_atom_Å": {"O": [2.26, 2.26, 2.26, 2.26], "F": [2.43, 2.43, 2.43, 2.43]}, "by_charge": {"+2": {"is_settled": false, "nearest_atoms_Å": {"F": [1.92, 2.45, 2.94, 2.97], "O": [1.96, 1.97, 1.98, 2.49]}, "guest_off_its_site_Å": 0.72, "largest_move_of_a_host_atom_Å": 1.41, "the_cell's_moment_μB": 0, "moment_on_the_guest_μB": -0.76, "highest_filled_orbital": {"eV": 0.0, "percent_on_the_guest": 6}, "lowest_empty_orbital": {"eV": 2.31, "percent_on_the_guest": 1}}, "+1": {"is_settled": false, "nearest_atoms_Å": {"O": [1.91, 1.97, 1.97, 2.47], "F": [1.99, 2.65, 2.98, 3.0]}, "guest_off_its_site_Å": 0.65, "largest_move_of_a_host_atom_Å": 1.48, "the_cell's_moment_μB": 1, "moment_on_the_guest_μB": 0.76, "highest_filled_orbital": {"eV": 0.28, "percent_on_the_guest": 7}, "lowest_empty_orbital": {"eV": 4.48, "percent_on_the_guest": 72}}, "-1": {"is_settled": false, "nearest_atoms_Å": {"O": [1.92, 1.92, 1.93, 3.11], "F": [2.09, 3.15], "Y": [3.08, 3.09]}, "guest_off_its_site_Å": 0.86, "largest_move_of_a_host_atom_Å": 0.2, "the_cell's_moment_μB": 1, "moment_on_the_guest_μB": 0.71, "highest_filled_orbital": {"eV": 0.41, "percent_on_the_guest": 23}, "lowest_empty_orbital": {"eV": 4.61, "percent_on_the_guest": 68}}, "-2": {"is_settled": false, "nearest_atoms_Å": {"O": [1.95, 1.95, 2.22, 3.07], "F": [2.52, 3.18], "Y": [3.02, 3.02]}, "guest_off_its_site_Å": 0.86, "largest_move_of_a_host_atom_Å": 0.38, "the_cell's_moment_μB": 0, "highest_filled_orbital": {"eV": 2.55, "percent_on_the_guest": 71}, "lowest_empty_orbital": {"eV": 6.77, "percent_on_the_guest": 3}}, "-4": {"is_settled": false, "nearest_atoms_Å": {"O": [1.93, 1.94, 2.23, 3.08], "F": [2.55, 2.98], "Y": [3.04, 3.06]}, "guest_off_its_site_Å": 0.86, "largest_move_of_a_host_atom_Å": 0.42, "the_cell's_moment_μB": 0, "highest_filled_orbital": {"eV": 5.04, "percent_on_the_guest": 0}, "lowest_empty_orbital": {"eV": 6.82, "percent_on_the_guest": 7}}}}, "DD-RSH-CAM": {"moments_and_shares": "Hirshfeld's and Voronoi's, in our DFT code", "nearest_atoms_of_the_replaced_atom_Å": {"O": [2.26, 2.26, 2.26, 2.26], "F": [2.43, 2.43, 2.43, 2.43]}, "by_charge": {"+2": {"is_settled": false, "nearest_atoms_Å": {"F": [1.92, 2.44, 2.96, 2.99], "O": [1.96, 1.97, 2.02, 2.52]}, "guest_off_its_site_Å": 0.72, "largest_move_of_a_host_atom_Å": 1.41, "the_cell's_moment_μB": 0, "moment_on_the_guest_μB": -0.89, "highest_filled_orbital": {"eV": -0.03, "percent_on_the_guest": 0}, "lowest_empty_orbital": {"eV": 4.92, "percent_on_the_guest": 1}}, "+1": {"is_settled": false, "nearest_atoms_Å": {"O": [1.92, 1.98, 1.98, 2.47], "F": [1.98, 2.66, 2.99, 3.02]}, "guest_off_its_site_Å": 0.62, "largest_move_of_a_host_atom_Å": 1.47, "the_cell's_moment_μB": 1, "moment_on_the_guest_μB": 0.88, "highest_filled_orbital": {"eV": 0.06, "percent_on_the_guest": 1}, "lowest_empty_orbital": {"eV": 8.61, "percent_on_the_guest": 4}}, "-1": {"is_settled": false, "nearest_atoms_Å": {"O": [1.93, 1.93, 1.94, 3.09], "F": [2.08, 3.15], "Y": [3.1, 3.11]}, "guest_off_its_site_Å": 0.82, "largest_move_of_a_host_atom_Å": 0.22, "the_cell's_moment_μB": 1, "moment_on_the_guest_μB": 0.86, "highest_filled_orbital": {"eV": 0.21, "percent_on_the_guest": 1}, "lowest_empty_orbital": {"eV": 8.66, "percent_on_the_guest": 6}}, "-2": {"is_settled": false, "nearest_atoms_Å": {"O": [2.11, 2.11, 2.22, 2.76], "F": [2.52, 3.0, 3.03, 3.03]}, "guest_off_its_site_Å": 0.54, "largest_move_of_a_host_atom_Å": 0.29, "the_cell's_moment_μB": 0, "highest_filled_orbital": {"eV": 1.99, "percent_on_the_guest": 65}, "lowest_empty_orbital": {"eV": 8.71, "percent_on_the_guest": 1}}, "-4": {"is_settled": false, "nearest_atoms_Å": {"O": [2.1, 2.1, 2.24, 2.75], "F": [2.54, 2.75, 3.04, 3.06]}, "guest_off_its_site_Å": 0.51, "largest_move_of_a_host_atom_Å": 0.28, "the_cell's_moment_μB": 0, "highest_filled_orbital": {"eV": 5.73, "percent_on_the_guest": 0}, "lowest_empty_orbital": {"eV": 8.76, "percent_on_the_guest": 2}}}}}, "structure": {"host": {"relaxed_in": "r²SCAN", "relaxed_by": "our DFT code", "cell": {"a": 3.796, "c": 18.899}, "sites": [["Y", "6c", 0, 0, 0.2415], ["O", "6c", 0, 0, 0.1213], ["F", "6c", 0, 0, 0.3695]], "starting_structure": "a measured one from the Crystallography Open Database"}, "defect_in_r²SCAN": {"supercell_vectors_Å": [[7.592, -6.575, 0.0], [-7.592, -2.192, 6.3], [-1.898, -7.671, -6.3]], "the_16_nearest_atoms_from_the_guest_by_charge_Å": {"+2, not settled": [["O", -1.25, 0.72, -1.07], ["O", 1.2, 1.37, -0.41], ["O", -0.57, -1.72, -0.44], ["F", 1.28, -0.75, 1.15], ["O", -0.69, 0.41, -2.37], ["F", -0.61, 0.4, 2.55], ["F", -2.71, -0.77, 1.17], ["F", -0.72, 2.75, 1.16], ["Y", 1.32, -2.96, 0.06], ["Y", 3.25, 0.43, 0.07], ["Y", 1.34, 1.53, -2.79], ["Y", -0.65, -1.92, -2.81], ["O", 3.17, -1.76, -0.45], ["Y", 1.2, 3.64, 0.12], ["Y", 1.27, -0.66, 3.56], ["Y", -2.55, -2.89, 0.11]], "0, not settled": [["O", -0.63, 0.37, -1.66], ["O", 1.12, 1.45, -0.09], ["O", -0.69, -1.7, -0.08], ["F", 1.05, -0.61, 1.45], ["Y", -0.72, -1.85, -2.39], ["Y", 1.24, 1.55, -2.4], ["F", -0.73, 0.44, 3.08], ["Y", 1.24, -2.93, 0.52], ["O", -2.79, 1.61, -0.11], ["Y", 3.15, 0.42, 0.5], ["F", -2.77, -0.77, 1.62], ["F", -0.72, 2.79, 1.64], ["O", 3.08, -1.75, -0.02], ["O", 1.19, -2.87, -1.74], ["O", 3.08, 0.44, -1.78], ["F", 1.14, -0.68, -3.38]], "-1, not settled": [["O", -0.63, -1.81, -0.09], ["O", 1.26, 1.45, -0.09], ["O", -0.59, 0.35, -1.81], ["F", 1.23, -0.72, 1.51], ["Y", -0.64, -1.85, -2.38], ["Y", 1.28, 1.49, -2.38], ["O", -2.7, 1.56, -0.12], ["F", -0.65, 0.4, 3.05], ["F", -2.7, -0.8, 1.6], ["Y", 1.28, -2.93, 0.49], ["Y", 3.19, 0.38, 0.47], ["F", -0.64, 2.75, 1.62], ["O", 3.17, -1.81, -0.07], ["O", 1.28, -2.91, -1.78], ["O", 3.17, 0.38, -1.81], ["Y", -2.54, 1.47, -2.28]], "-2, not settled": [["O", -0.64, -1.81, -0.02], ["O", 1.26, 1.45, 0.01], ["O", -0.67, 0.39, -2.07], ["F", 1.53, -0.9, 1.79], ["Y", 1.24, 1.47, -2.29], ["Y", -0.65, -1.81, -2.29], ["O", -2.69, 1.55, -0.05], ["Y", 1.26, -2.88, 0.55], ["Y", 3.13, 0.35, 0.55], ["F", -0.65, 0.39, 3.12], ["F", -2.74, -0.81, 1.7], ["F", -0.67, 2.77, 1.71], ["O", 1.26, -2.91, -1.71], ["O", 3.16, 0.38, -1.74], ["O", 3.18, -1.83, -0.05], ["Y", -2.55, 1.47, -2.24]], "-4, not settled": [["O", 1.21, 1.46, 0.01], ["O", -0.66, -1.79, -0.02], ["O", -0.7, 0.4, -2.06], ["F", 1.51, -0.93, 1.84], ["Y", 1.23, 1.47, -2.3], ["Y", -0.69, -1.81, -2.31], ["F", -0.67, 0.39, 2.93], ["O", -2.71, 1.56, -0.02], ["Y", 3.06, 0.34, 0.57], ["Y", 1.22, -2.89, 0.56], ["F", -0.68, 2.8, 1.73], ["F", -2.79, -0.79, 1.74], ["O", 1.24, -2.88, -1.72], ["O", 3.12, 0.39, -1.75], ["O", 3.15, -1.83, -0.05], ["F", 1.28, -0.77, -3.36]]}}}, "notes": {"on all the methods": ["Charges from +4 to −4 were calculated, in a supercell of 66 atoms whose images lie 10.0 Å apart. There, at one mean-value k-point, away from Γ, VASP relaxed 54 defect structures with PBEsol, and then, with r²SCAN, the best at each charge that the defect held. A relaxation stops, often at its first step in the second functional, once it is predicted to gain under 4 meV more in the first or 8 meV in the second (16 after its first step), and that gain is counted. One that runs out of steps may have up to 50 meV left. The size correction (after Kumagai and Oba) uses a static permittivity of 11.8 to 12.6 by axis.", "Only the nearest neighbours are listed, so longer bonds may be left out.", "Every value leaves out spin–orbit coupling, which in r²SCAN hardly changes the host's gap.", "The host was relaxed with its symmetry kept. On a coarser k-mesh that both codes took, VASP's gap with the supercell's PAW files differs from our DFT code's in HSE06 by −0.002 eV (+0.0%), and in DD-RSH-CAM by +0.013 eV (+0.2%).", "DD-RSH-CAM's share of exact exchange comes from the electronic permittivity in r²SCAN, and wasn't made self-consistent. Fitted to the screening in the random-phase approximation on r²SCAN's bands, its inverse range is 1.47 Å⁻¹.", "The search can miss a lower structure. In the quickest 59 settled defects of a random sample, twelve further random starting structures at each charge that they held lowered the least energy at some Fermi level by over 0.1 eV in 8, in r²SCAN's first supercell, and by up to 1.3 eV (26% of that gap). This record's search had no such random structures.", "To scale any error here, 0.1 eV is 1.5% of this crystal's gap in HSE06. The tests and other runs of ours that the methods' notes cite mostly used earlier builds of the programs."], "on r²SCAN": ["The band edges are HSE06's, by our DFT code, 6.6 eV apart, with the top placed by VASP. Aligned by the mean electrostatic potential, HSE06's valence-band top lies 0.74 eV below r²SCAN's, and its conduction-band bottom 0.39 eV above r²SCAN's, whose gap is 5.50 eV with the supercell's settings. Unless it is said below, a deep level stays put while those edges move, so its depth changes by that edge's shift.", "The defect's levels aren't settled, since at a charge of +3 a run didn't finish or didn't settle.", "The study goes on without counting those runs of the defect, so none of the numbers below is settled. That leaves no calculated state at a charge of +3, though one there may be stable. It may lie far lower, so any formation energy below may be far too high, and any charge beyond those that were calculated is a guess. As the Fermi level rises through the gap, the defect's charge goes from +2 to 0, then −1, then −2, then −4. (+2/0) lies 1.05 eV above the valence-band top and 5.59 eV below the conduction-band bottom. It takes more than one electron at once, but there the charge +1 lies 0.02 eV higher, so near that a negative U isn't shown. (0/−1) lies 1.87 eV above the valence-band top and 4.77 eV below the conduction-band bottom. (−1/−2) lies 3.97 eV above the valence-band top and 2.67 eV below the conduction-band bottom. (−2/−4) isn't settled: at a charge of −3, no sure result came of the search for a distortion that traps its hole. Whatever that state's energy, the charges −2 and −4 cross 6.52 eV above the valence-band top and 0.12 eV below the conduction-band bottom. The charge of −2 may not be stable at all, since the state at a charge of −3 may lie lower.", "At a charge of −2, it has 3 O at 1.92 to 2.21 Å and 1 F at 2.52 Å, where Y had 4 O at 2.26 Å and 4 F at 2.43 Å (of which 1 O is now 3.10 Å away and 3 F are now 3.21 to 3.32 Å away), and lies 0.9 Å off the site. At a charge of −1, with one unpaired electron and 64% of the atoms' spin on one Cu, it has 3 O at 1.93 Å and 1 F at 2.08 Å, where Y had 4 O at 2.26 Å and 4 F at 2.43 Å (of which 1 O is now 3.12 Å away and 3 F are now 3.14 to 3.25 Å away), and lies 0.9 Å off the site. At a charge of 0, it has 3 O at 1.83 Å and 1 F at 1.90 Å, where Y had 4 O at 2.26 Å and 4 F at 2.43 Å (of which 1 O is now 3.22 Å away and 3 F are now 3.20 to 3.31 Å away), and lies 1.0 Å off the site. At a charge of −4, it has 3 O at 1.90 to 2.21 Å and 1 F at 2.56 Å, where Y had 4 O at 2.26 Å and 4 F at 2.43 Å (of which 1 O is now 3.13 Å away and 3 F are now 3.03 to 3.38 Å away), and lies 1.0 Å off the site. At a charge of +2, it has 3 O at 1.79 to 1.87 Å and 1 F at 1.87 Å, where Y had 4 O at 2.26 Å and 4 F at 2.43 Å (of which 1 O is now 2.50 Å away and 3 F are now 2.66 to 3.07 Å away), and lies 0.8 Å off the site, and one O atom has moved 1.6 Å off its site, and two O have formed a bond of 1.45 Å.", "Formation energy, not settled: 1.12 eV with the Fermi level in mid-gap (0.48 eV at the valence-band top and −5.11 eV at the conduction-band bottom), under the conditions of growth that favour the defect most, with chemical potentials, counted from the elements at 0 K, of −0.47 eV for Cu and −8.27 eV for Y, in equilibrium with O₂ gas at 1000 K and 1 bar, solid CuO from the Materials Project and solid Y₃O₂F₅ (structure by analogy). Where the energy is below zero, the defect would form until it had moved the Fermi level.", "At a charge of −2 the defect can capture a hole from the valence-band top, which frees 3.97 eV. Its luminescence isn't settled, since its levels aren't, so these numbers are only for information. The atoms then move, by 3.0 amu^½ Å in mass-weighted distance, and give 1.45 eV to phonons, so the emission peaks at 2.52 eV. Of that relaxation, 0.47 eV is the correction for the cell's size, mostly for the ions' polarisation beyond it. The motion and its forces are only those within the cell. By the forces that set off that motion, the phonons' mean energy is 48 meV, and so the Huang–Rhys factor is 30. That makes the band 0.62 eV wide at half its height in the cold, and 0.73 eV at 300 K. The two states' parabolas cross 1.1 eV up, which is the classical barrier to capture without light. Any error in HSE06's gap passes into these energies.", "At a charge of 0 at least one starting structure didn't settle, or moved atoms too far out for this cell, and is left out. Where Cu has a partly filled d or f shell, its levels are less sure, since r²SCAN misplaces such a shell. The spin isn't settled, since with two unpaired electrons the charge of +2 lies only about 0.12 eV higher than with none; and with two unpaired electrons the charge of 0 lies only about 0.15 eV higher than with none. No sure result came of the search for a distortion that traps a hole at a charge of −4, so a lower state at a charge of −3 may have been missed.", "These further numbers aren't settled. A state at a charge of −3 isn't counted, since a carrier might trap itself more deeply. If it is counted, then by r²SCAN's own states, at +2, +1, 0, −1, −2, −3 and −4, the metastable (−3/−4) lies 0.26 eV below the conduction-band bottom. At a charge of −3 the search for a trapped hole found one that is bound by 6.20 eV, but only 10% of it lies on its leading atom.", "The chemical potentials rest on energies at 0 K in r²SCAN, by our DFT code, of the elements, the host and any competing phases, each relaxed within its symmetry and searched for lower magnetic states in small cells. Those phases were picked from lists of known and predicted crystals by earlier calculations and learned potentials' estimates, so one may have been missed. Unmeasured cells that seem to be only the host with a little of the guest weren't counted.", "The potentials depend on a compound of which our lists have no measured structure. If it isn't really so stable, the defect would usually cost less."], "on HSE06": ["The defect's levels aren't settled, since at a charge of +3 a run didn't finish or didn't settle. The study goes on without counting those runs of the defect, so none of the numbers below is settled. That leaves no calculated state at a charge of +3, though one there may be stable. It may lie far lower, so any formation energy below may be far too high, and any charge beyond those that were calculated is a guess.", "Our DFT code then relaxed the perfect cell and 13 of the defect's structures in HSE06, on the same lattice. The perfect cell's atoms moved by up to 0.01 Å, which gained 0.02 eV, and the defect's structures were given the same moves beforehand. The valence-band top and the gap of 6.64 eV are HSE06's by our DFT code for the crystal's own cell, whose atoms were relaxed likewise, but on a k-mesh and with its symmetry kept. That hardly changed the gap.", "At each structure's end our DFT code searched for a lower electronic state, with the net spin free. The atoms were held in that search, so it can miss a state that is lower only once they have moved. For the states that count it found none more than 0.03 eV lower.", "At a charge of +2 the defect was also relaxed from the structure and spin that it has in DD-RSH-CAM, which gave the state that counts, whose gain on relaxing is from there. At a charge of −4 the defect was also relaxed from the structure and spin that it has in DD-RSH-CAM, which gave no clearly lower state that it holds tightly. At a charge of −2 the defect was also relaxed from the structure and spin that it has in DD-RSH-CAM, which gave no clearly lower state that it holds tightly.", "As the Fermi level rises through the gap, the defect's charge goes from +2 to +1, then −1, then −2, then −4. (+2/+1) lies 0.77 eV above the valence-band top and 5.87 eV below the conduction-band bottom. (+1/−1) lies 1.64 eV above the valence-band top and 5.00 eV below the conduction-band bottom. It takes more than one electron at once (negative U), and there the charge 0 lies 0.14 eV higher. (−1/−2) lies 4.06 eV above the valence-band top and 2.58 eV below the conduction-band bottom. (−2/−4) isn't settled: at a charge of −3, no sure result came of the search for a distortion that traps its hole. Whatever that state's energy, the charges −2 and −4 cross 6.58 eV above the valence-band top and 0.06 eV below the conduction-band bottom. The charge of −2 may not be stable at all, since the state at a charge of −3 may lie lower.", "Counting from the valence-band top, the study from r²SCAN's energies, in the same gap, has (+2/0) at 1.05 eV; (0/−1) at 1.87 eV; (−1/−2) at 3.97 eV; (−2/−4) unsettled at 6.52 eV.", "At a charge of −2, it has 3 O at 1.95 to 2.22 Å and 1 F at 2.52 Å, where Y had 4 O at 2.26 Å and 4 F at 2.43 Å (of which 1 O is now 3.07 Å away and 3 F are now 3.18 to 3.27 Å away), and lies 0.9 Å off the site. At a charge of −1, with one unpaired electron and 72% of the atoms' spin on one Cu, it has 3 O at 1.92 Å and 1 F at 2.09 Å, where Y had 4 O at 2.26 Å and 4 F at 2.43 Å (of which 1 O is now 3.11 Å away and 3 F are now 3.15 to 3.24 Å away), and lies 0.9 Å off the site. At a charge of −4, it has 3 O at 1.93 to 2.23 Å and 1 F at 2.55 Å, where Y had 4 O at 2.26 Å and 4 F at 2.43 Å (of which 1 O is now 3.08 Å away and 3 F are now 2.98 to 3.31 Å away), and lies 0.9 Å off the site. At a charge of +1, with one unpaired electron and 76% of the atoms' spin on one Cu, it has 3 O at 1.91 to 1.97 Å and 1 F at 1.99 Å, where Y had 4 O at 2.26 Å and 4 F at 2.43 Å (of which 1 O is now 2.47 Å away and 3 F are now 2.65 to 3.00 Å away), and lies 0.6 Å off the site, and one O atom has moved 1.5 Å off its site, and two O have formed a bond of 1.47 Å. At a charge of +2, it has 2 F at 1.92 to 2.45 Å and 3 O at 1.97 Å, where Y had 4 O at 2.26 Å and 4 F at 2.43 Å (of which 1 O is now 2.49 Å away and 2 F are now 2.94 to 2.97 Å away), and lies 0.7 Å off the site, and one O atom has moved 1.4 Å towards the defect's site, and two O have formed a bond of 1.30 Å.", "The defect's own relaxation in HSE06 gained 0.03 eV at +2, 0.02 eV at +1, 0.01 eV at 0, 0.01 eV at −1, 0.03 eV at −2 and 0.03 eV at −4.", "At a charge of −2 the defect can capture a hole from the valence-band top, which frees 4.06 eV. Its luminescence isn't settled, since its levels aren't, so these numbers are only for information. The atoms then move, by 2.9 amu^½ Å in mass-weighted distance, and give 1.55 eV to phonons, so the emission peaks at 2.50 eV. Of that relaxation, 0.48 eV is the correction for the cell's size, mostly for the ions' polarisation beyond it. The motion and its forces are only those within the cell. By the forces that set off that motion, the phonons' mean energy is 52 meV, and so the Huang–Rhys factor is 30. That makes the band 0.67 eV wide at half its height in the cold, and 0.77 eV at 300 K. The two states' parabolas cross 1.0 eV up, which is the classical barrier to capture without light. Any error in HSE06's gap passes into these energies.", "At a charge of 0 at least one starting structure didn't settle, or moved atoms too far out for this cell, and is left out. Where Cu has a partly filled d or f shell, its levels are less sure, since its starting structures and spins come from semilocal functionals, and a hybrid too can misplace such a shell. No sure result came of the search for a distortion that traps a hole at a charge of −4, so a lower state at a charge of −3 may have been missed.", "These further numbers aren't settled. A state at a charge of −3 isn't counted, since a carrier is held only weakly or loosely, and a distortion that wasn't calculated might trap it. If it is counted, then by HSE06's own states, at +2, +1, 0, −1, −2, −3 and −4, the metastable (−3/−4) lies 0.21 eV below the conduction-band bottom, and the uncounted state at a charge of −3 misses being stable by 0.15 eV."], "on DD-RSH-CAM": ["The defect's levels aren't settled, since at a charge of +3 a run didn't finish or didn't settle. The study goes on without counting those runs of the defect, so none of the numbers below is settled. That leaves no calculated state at a charge of +3, though one there may be stable. It may lie far lower, so any formation energy below may be far too high, and any charge beyond those that were calculated is a guess.", "Our DFT code then relaxed the perfect cell and 14 of the defect's structures in DD-RSH-CAM, on the same lattice. The perfect cell's atoms moved by up to 0.01 Å, which gained 0.02 eV, and the defect's structures were given the same moves beforehand. The valence-band top and the gap of 8.52 eV are DD-RSH-CAM's by our DFT code for the crystal's own cell, whose atoms were relaxed likewise, but on a k-mesh and with its symmetry kept. That hardly changed the gap. DD-RSH-CAM's share of exact exchange falls from 100% at short range to 31% at long range, which is the inverse of the crystal's electronic permittivity, and is half way between at 0.3 Å.", "At each structure's end our DFT code searched for a lower electronic state, with the net spin free. The atoms were held in that search, so it can miss a state that is lower only once they have moved. At a charge of +2 the state that counts is that search's, with opposed moments and no net spin, and lies 1.63 eV below the state with no net spin from which the search began, which is part of its gain on relaxing.", "At a charge of +2 the defect was also relaxed from the structure and spin that it has in HSE06, which gave no clearly lower state that it holds tightly. At a charge of 0 the defect was also relaxed from the structure and spin that it has in HSE06, which gave no clearly lower state that it holds tightly. At a charge of −4 the defect was also relaxed from the structure and spin that it has in HSE06, which gave no clearly lower state that it holds tightly. At a charge of −2 the defect was also relaxed from the structure and spin that it has in HSE06, which gave no clearly lower state that it holds tightly.", "As the Fermi level rises through the gap, the defect's charge goes from +2 to +1, then −1, then −2, then −4. (+2/+1) lies 2.11 eV above the valence-band top and 6.41 eV below the conduction-band bottom. (+1/−1) lies 2.96 eV above the valence-band top and 5.56 eV below the conduction-band bottom. It takes more than one electron at once (negative U), and there the charge 0 lies 0.67 eV higher. (−1/−2) lies 6.12 eV above the valence-band top and 2.40 eV below the conduction-band bottom. (−2/−4) isn't settled: at a charge of −3, no sure result came of the search for a distortion that traps its hole. Whatever that state's energy, the charges −2 and −4 cross 7.89 eV above the valence-band top and 0.63 eV below the conduction-band bottom. The charge of −2 may not be stable at all, since the state at a charge of −3 may lie lower.", "Counting from the valence-band top, the study from r²SCAN's energies, in HSE06's gap of 6.6 eV, has (+2/0) at 1.05 eV; (0/−1) at 1.87 eV; (−1/−2) at 3.97 eV; (−2/−4) unsettled at 6.52 eV. That puts (+2/0) 5.59 eV, (0/−1) 4.77 eV and (−1/−2) 2.67 eV below HSE06's conduction-band bottom.", "At a charge of −2, it has 3 O at 2.11 to 2.22 Å and 1 F at 2.52 Å, where Y had 4 O at 2.26 Å and 4 F at 2.43 Å (of which 1 O is now 2.76 Å away and 3 F are now 3.00 to 3.03 Å away), and lies 0.5 Å off the site. At a charge of −1, with one unpaired electron and 85% of the atoms' spin on one Cu, it has 3 O at 1.93 Å and 1 F at 2.08 Å, where Y had 4 O at 2.26 Å and 4 F at 2.43 Å (of which 1 O is now 3.09 Å away and 3 F are now 3.15 to 3.23 Å away), and lies 0.8 Å off the site. At a charge of −4, it has 3 O at 2.10 to 2.24 Å and 1 F at 2.54 Å, where Y had 4 O at 2.26 Å and 4 F at 2.43 Å (of which 1 O is now 2.75 Å away and 3 F are now 2.75 to 3.06 Å away), and lies 0.5 Å off the site. At a charge of +1, with one unpaired electron and 87% of the atoms' spin on one Cu, it has 3 O at 1.92 to 1.98 Å and 1 F at 1.98 Å, where Y had 4 O at 2.26 Å and 4 F at 2.43 Å (of which 1 O is now 2.47 Å away and 3 F are now 2.66 to 3.02 Å away), and lies 0.6 Å off the site, and one O atom has moved 1.5 Å off its site, and two O have formed a bond of 1.46 Å. At a charge of +2, it has 2 F at 1.92 to 2.44 Å and 3 O at 1.96 to 2.02 Å, where Y had 4 O at 2.26 Å and 4 F at 2.43 Å (of which 1 O is now 2.52 Å away and 2 F are now 2.96 to 2.99 Å away), and lies 0.7 Å off the site, and one O atom has moved 1.4 Å towards the defect's site, and two O have formed a bond of 1.29 Å.", "The defect's own relaxation in DD-RSH-CAM gained 1.77 eV at +2, 0.06 eV at +1, 0.30 eV at 0, 0.03 eV at −1, 0.17 eV at −2 and 0.19 eV at −4.", "At a charge of −2 the defect can capture a hole from the valence-band top, which frees 6.12 eV. Its luminescence isn't settled, since its levels aren't, so these numbers are only for information. The atoms then move, by 3.4 amu^½ Å in mass-weighted distance, and give 1.67 eV to phonons, so the emission peaks at 4.46 eV. Of that relaxation, 0.51 eV is the correction for the cell's size, mostly for the ions' polarisation beyond it. The motion and its forces are only those within the cell. By the forces that set off that motion, the phonons' mean energy is 55 meV, and so the Huang–Rhys factor is 30. That makes the band 0.71 eV wide at half its height in the cold, and 0.80 eV at 300 K. The two states' parabolas cross 3.0 eV up, which is the classical barrier to capture without light. Any error in DD-RSH-CAM's gap passes into these energies.", "At a charge of 0 at least one starting structure didn't settle, or moved atoms too far out for this cell, and is left out. Where Cu has a partly filled d or f shell, its levels are less sure, since its starting structures and spins come from semilocal functionals, and a hybrid too can misplace such a shell. No sure result came of the search for a distortion that traps a hole at a charge of −4, so a lower state at a charge of −3 may have been missed.", "These further numbers aren't settled. A state at a charge of −3 isn't counted, since a carrier is held only weakly or loosely, and a distortion that wasn't calculated might trap it. If it is counted, then by DD-RSH-CAM's own states, at +2, +1, 0, −1, −2, −3 and −4, the metastable (−3/−4) lies 0.79 eV below the conduction-band bottom, and the uncounted state at a charge of −3 misses being stable by 0.15 eV."]}, "run_times": ["HSE06 single point, with a search for lower states, in our DFT code, 2 runs (66 atoms): 251 to 316 s each on 8 vCPUs (AMD EPYC).", "HSE06 relaxation, with a search for lower states, in our DFT code, 14 runs (66 atoms): 174 to 1,505 s each on 8 vCPUs (AMD EPYC, Intel Xeon).", "HSE06 band edges of the host in our DFT code (6 atoms): 12 s on 16 vCPUs (AMD EPYC).", "HSE06 relaxation of the host's own cell in our DFT code (6 atoms): 43 s on 8 vCPUs (AMD EPYC).", "HSE06 band edges of the host in our DFT code (6 atoms): 22 s on 8 vCPUs (AMD EPYC).", "DD-RSH-CAM single point, with a search for lower states, in our DFT code, 2 runs (66 atoms): 415 to 727 s each on 8 vCPUs (AMD EPYC).", "DD-RSH-CAM relaxation, with a search for lower states, in our DFT code, 15 runs (66 atoms): 368 to 9,119 s each on 8 vCPUs (AMD EPYC, Intel Xeon).", "DD-RSH-CAM band edges of the host in our DFT code (6 atoms): 27 s on 16 vCPUs (AMD EPYC).", "DD-RSH-CAM relaxation of the host's own cell in our DFT code (6 atoms): 59 s on 8 vCPUs (AMD EPYC).", "DD-RSH-CAM band edges of the host in our DFT code (6 atoms): 104 s on 8 vCPUs (Intel Xeon)."]}